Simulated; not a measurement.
{"formula": "C3H8CuN2O4", "space_group": "P2_1/c", "property": "refractive index and optical absorption", "method": {"name": "r²SCAN+rVV10 by independent particles, moved to HSE06's gap, without excitons, local fields, phonons or spin–orbit coupling", "program": "dft", "known_error": "We have no test on magnets, and in our tests on 54 other crystals with direct gaps over 1.2 eV, it missed the refractive index measured below the gap by 3% on average."}, "notes": ["The onsets share the error of HSE06's gap. In our tests on nine magnetic oxides of copper, HSE06's gap was always wider than the measured one, by 1.4 eV on average.", "Coordinates of k are in the reciprocal axes of the conventional cell.", "The remaining notes are on the crystal's structure and ground state.", "Without a U, the gap in r²SCAN+rVV10 of a compound with moments on an open d shell can be several times too narrow.", "r²SCAN+rVV10 can choose the wrong magnetic order, or give one to a crystal that really has none."], "caution": "Some of these results are doubtful; see the notes after them.", "structure": {"cell": {"a": 8.67, "b": 7.92, "c": 9.18, "beta": 105.26}, "sites": [["N", "4e", 0.1702, 0.1148, 0.1694], ["N", "4e", 0.2052, 0.6176, 0.3254], ["H", "4e", 0.1791, 0.7425, 0.3306], ["H", "4e", 0.1964, 0.5638, 0.4241], ["H", "4e", 0.332, 0.0938, 0.5585], ["H", "4e", 0.3365, 0.5706, 0.9295], ["H", "4e", 0.349, 0.7175, 0.639], ["H", "4e", 0.3995, 0.0384, 0.8312], ["H", "4e", 0.4533, 0.6655, 0.4042], ["H", "4e", 0.4828, 0.1494, 0.334], ["Cu", "4e", 0.0309, 0.5238, 0.1646], ["C", "4e", 0.2999, 0.5391, 0.0323], ["C", "4e", 0.3705, 0.5956, 0.3137], ["C", "4e", 0.3897, 0.6516, 0.1613], ["O", "4e", 0.0955, 0.522, 0.6862], ["O", "4e", 0.1329, 0.5621, 0.0042], ["O", "4e", 0.1556, 0.2404, 0.2464], ["O", "4e", 0.2534, 0.1147, 0.0795]], "relaxed_in": "r²SCAN+rVV10", "starting_structure": "a measured one from the Crystallography Open Database"}, "values": {"refractive_index_at_long_wavelengths": 1.67, "electronic_permittivity": 2.77, "refractive_index_at_589_nm": 1.69, "refractive_index_at_589_nm_by_polarisation": {"at 47° from a": 1.64, "along b": 1.66, "at 32° from c": 1.77}, "birefringence_at_long_wavelengths": 0.119, "birefringence_at_589_nm": 0.125, "abbe_number": 33, "onset_of_direct_absorption_at_1_per_μm_eV": 4.05, "onset_above_band_gap_eV": 0.0, "onset_of_direct_absorption_at_10_per_μm_eV": 4.08, "direct_absorption_at_589_nm_per_μm": 0, "efficiency_of_an_ideal_solar_cell_0.5_μm_thick_by_direct_absorption_percent": 0.0}, "ground_state": {"method": "r²SCAN+rVV10", "program": "dft", "energy_above_hull_meV_per_atom": 406, "magnetic_order": "antiferromagnetic"}, "notes_on_the_results": {"notes": ["Every transition is moved up by 2.22 eV, which makes the least direct gap 4.05 eV, as in HSE06. That is also its band gap.", "The transition across r²SCAN+rVV10's least direct gap, at the zone-boundary point k = (0.5, 0, −0.5), is forbidden or nearly so: its Kane energy 2|p|²/m is under 0.01 eV. No transition at that point up to 3.0 eV higher has a mean Kane energy of 1 eV. But absorption is strong just above that gap, so the transition across the least direct gap doesn't describe the edge.", "Some polarisation reaches 1 per μm at 4.05 eV, and each has done so by 4.65 eV. But they don't all reach it at once until 4.87 eV.", "Up to 11 eV, the mean ε₂, smoothed by 0.1 eV, has 6 peaks, of which the lowest in energy and the most prominent are 1.1 at 4.1 eV, 0.95 at 5.0 eV, 2.3 at 5.7 eV and 2.9 at 8.0 eV.", "The shift exceeds the gap that it corrects, so the strength of the absorption near the edge is uncertain. Where that absorption is strong, the index is uncertain too, even at long wavelengths. In a magnet one shift for all transitions is crude, and those within an ion's own shell, which colour many such crystals, are missing. Local fields would lower the index and the absorption most for light polarised perpendicular to its layers. In our tests on four layered semiconductors, that index less the one within the layers was 0.2 to 0.6 too high, so a large birefringence may be half the real one, and a small one many times too small or of the wrong sign."]}, "run_times": {"this_property": ["HSE06 single point with band energies (72 atoms, 18 k-points, bands at 6 k-points, spin-polarised): 1.7 min on 32 vCPUs (AMD EPYC).", "r²SCAN+rVV10 single point with independent-particle optics (72 atoms, 72 k-points, 36-point k-mesh for the optics, 304 bands, k·p interpolation between the k-points, spin-polarised): 6.4 min on 16 vCPUs (Intel Xeon).", "r²SCAN+rVV10 single point with independent-particle optics (72 atoms, 72 k-points, 1 k-point for the optics, 90 empty bands, spin-polarised): 7.3 min on 16 vCPUs (Intel Xeon).", "Together these used 4.6 vCPU-hours."]}}